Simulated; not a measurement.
{"material": "P-3m1 PtSe₂(0001) on Fm-3m BaO(100)", "family": "metals on semiconductors and insulators", "design": {"substrate": "BaO", "film": "PtSe2", "fit": 1}, "method": "One abrupt interface between two stoichiometric slabs in vacuum, at 0 K, with the film strained to the substrate. Indices are on the axes of each space group's standard setting. Each crystal was relaxed beforehand in r²SCAN+rVV10 in VASP. The learned potential PET-MAD ranked its faces and endings, and with D3 chose the arrangement, and but for magnetic metals and some other magnets set the film's thinning and inner displacements and each slab's far face, which DFT holds as they are. r²SCAN+rVV10 in our DFT code (PAW, 480 eV, dipole correction) relaxed up to 6 Å on each side of the interface, and the same atoms of each slab alone, for up to three pairs of endings. The values are those of the pair with the highest work of separation less the cost of its two cuts, which is the potential's less what the bare slabs gain in DFT. Band edges are those of the unstrained bulk crystals in HSE06, plus any spin–orbit shift from r²SCAN in VASP, lined up by the atoms' potentials in each slab's middle, and followed to the interface along any field there.", "check_against_measurements": {"summary": "The barriers were compared with published measurements on 249 pairs, whatever face was measured and with a pair's two barriers related by its measured gap, and were 0.45 eV off for electrons and 0.53 for holes (root mean square), with the largest misses on wide gaps. Their differences between two substrates under one metal beat predicting none, though for electrons only narrowly without the gaps of over 5 eV, but those between two metals on one substrate didn't: they were 0.44 eV off against 0.38, though 70% of those measured at 0.2 eV or more had the right sign. The works were compared with those of 62 pairs, mostly from liquid drops on ceramics or glass and then raised by 28% (the median by which the solid metals' calculated surface energies exceed their liquids' measured surface tensions), and were 0.76 J/m² too high on average, most of all on nitrides, SiC and diamond, and their differences were worse than predicting none (1.04 against 0.54 J/m²). The dipole is unchecked. Where two metals' barriers were calculated to differ by 0.65 eV or more, the measured difference was typically a third of that, so a ranking of metals is the calculation's, and may not hold in real contacts. The 25 electron barriers that were calculated at 0.6 eV or less, with 1.5 eV or more for holes, were 0.5 eV too low on average. About a fifth of the library was added after this comparison: most of its magnets, ordered alloys and semimetals, every crystal of over 24 atoms, and those with Pr, Nd or a noble gas. Eleven electron barriers with those metals, seven of them Cr's, were then 0.77 eV off, or 0.43 without Cr on BN, which was 2.2 eV too low. Three more were stopped unfinished.", "properties": {"electron barrier": {"bar": "missed, with an error in a change of substrate of 0.63 eV, against a bar of 0.40 and 1.31 for predicting no change", "least_change_taken_as_resolved": "0.65 eV"}, "hole barrier": {"bar": "missed, with an error in a change of substrate of 0.80 eV, against a bar of 0.40 and 1.71 for predicting no change", "least_change_taken_as_resolved": "0.8 eV"}}, "failed": {"a barrier's change between two metals on one substrate": "an error of 0.44 eV, against a bar of 0.40 and 0.38 for predicting no change", "work of separation": "an error in a change of 1.04 J/m², against a bar of 0.45 and 0.54 for predicting no change"}}, "known_limit": "Against measurements of liquid metals on crystals with a gap, this method's works of separation did worse than predicting no change. They are those of ideal, clean faces, and can be many times the measured ones, above all on diamond, SiC and nitrides. Our DFT code often warns that a k-mesh, which is shifted off Γ, lacks the crystal's symmetry. For 107 bulk crystals with that warning, the HSE06 gaps were within 0.1 eV of VASP's. Its effect on the slabs is untested.", "warnings": ["Nothing tests how far the two crystals would react in time, or whether this interface could be grown. Other faces, endings or oxygen contents can give very different values."], "caution": "Some of these results are doubtful; see the notes after them.", "substrate": {"formula": "BaO", "space_group": "Fm-3m", "lattice_lengths_A": [5.516, 5.516, 5.516], "face": "(100)", "cells_in_the_ending": 1, "outer_planes_before_relaxing": "BaO, BaO at 2.8 Å", "on_the_relaxed_bare_face": "each element's outermost atom lies at a depth of 0.0 Å for Ba and 0.1 Å for O", "hse06_gap_eV": 3.23, "r2scan_rvv10_gap_without_spin_orbit_coupling_eV": 2.27, "spin_orbit_coupling_included": true, "bare_ionisation_energy_eV": 4.07, "bare_electron_affinity_eV": 0.84}, "film": {"formula": "PtSe2", "space_group": "P-3m1", "lattice_lengths_A": [3.73, 3.73, 5.346], "face": "(0001)", "cells_in_the_ending": 1, "outer_planes_before_relaxing": "Se, Pt at 1.3 Å, Se at 2.6 Å", "on_the_relaxed_bare_face": "each element's outermost atom lies at a depth of 0.0 Å for Se and 1.3 Å for Pt", "note": "The lattice lengths are the unstrained crystal's, and the bare levels the strained film's.", "bare_work_function_eV": 5.0}, "fit": "6 cells of PtSe₂(0001) on 5 of BaO(100), with [11-20] along [011], in 76.1 Å² and 124 atoms; the film is strained by +4.6% and +0.6% in the plane and −3.6% along its normal", "values": {"electron_barrier_eV": 2.46, "hole_barrier_eV": 0.77, "work_of_separation_J_per_m2": 0.45, "shortest_distance_across_A": 3.42, "interface_dipole_eV": 1.7}, "standard_errors": {"electron_barrier_eV": 0.07, "hole_barrier_eV": 0.07, "interface_dipole_eV": 0.07}, "definitions": {"electron_barrier_eV": "The substrate's conduction edge less the Fermi level.", "hole_barrier_eV": "The Fermi level less the substrate's valence edge.", "work_of_separation_J_per_m2": "The energy to part the interface into two relaxed slabs, with the film still strained.", "shortest_distance_across_A": "The shortest distance between an atom of the substrate and one of the film.", "interface_dipole_eV": "How far joining raises the film's levels against the substrate's, from where a common vacuum level puts them.", "standard_errors": "Rough allowances for tied endings, a field in a slab, charge in r²SCAN's bands or a semimetal's gap on the k-mesh. They aren't statistical, and leave out the method's own error."}, "search": ["the learned potential PET-MAD, with D3's dispersion, relaxed 32 placings, and has a work of separation of 0.61 J/m² for this one", "BaO ends, before relaxing and in one cell of its face, in BaO, BaO at 2.8 Å", "PtSe₂ ends, before relaxing and in one cell of its face, in Se, Pt at 1.3 Å, Se at 2.6 Å"], "other_endings": [], "bonding": "shortest distance across 3.42 Å (Se–Ba, the film's atom first); contacts within 1.17 times their covalent radii and 0.7 Å of both atoms' shortest: Se–Ba 9.2 per nm² at 3.42–3.79 Å", "structure": {"cell_A": [[3.901, 0.0, 0.0], [0.0, 19.503, 0.0], [0.0, 0.0, 46.08]], "symbols": "Ba O Ba O Ba O Ba O Ba O Ba O Ba O Ba O Ba O Ba O Ba O Ba O Ba O Ba O Ba O Ba O Ba O Ba O Ba O Ba O Ba O Ba O Ba O Ba O Ba O Ba O Ba O Ba O Ba O Ba O Ba O Ba O Ba O Ba O Ba O Se Pt Se Se Pt Se Se Pt Se Se Pt Se Se Pt Se Se Pt Se Se Pt Se Se Pt Se Se Pt Se Se Pt Se Se Pt Se Se Pt Se Se Pt Se Se Pt Se Se Pt Se Se Pt Se Se Pt Se Se Pt Se", "substrate_atoms": 70, "positions_from_the_learned_potential_A": [[3.9, 3.9, 6.81], [1.95, 1.94, 6.94], [1.95, 1.95, 9.54], [3.89, 3.9, 9.48], [-0.0, 3.9, 12.32], [1.95, 1.95, 12.32], [1.95, 1.95, 15.07], [-0.0, 3.9, 15.07], [-0.0, 3.9, 17.83], [1.95, 1.95, 17.83], [1.97, 1.94, 20.61], [0.03, 3.9, 20.57], [3.74, 19.47, 23.42], [2.08, 2.03, 23.17], [3.9, 7.8, 6.81], [1.95, 5.84, 6.94], [1.95, 5.85, 9.54], [3.89, 7.81, 9.48], [-0.0, 7.8, 12.32], [1.95, 5.85, 12.32], [1.95, 5.85, 15.07], [-0.0, 7.8, 15.07], [-0.0, 7.8, 17.83], [1.95, 5.85, 17.83], [1.96, 5.84, 20.6], [3.88, 7.8, 20.58], [0.21, 3.85, 23.42], [1.86, 5.95, 23.17], [3.9, 11.7, 6.81], [1.95, 9.74, 6.94], [1.95, 9.76, 9.54], [3.89, 11.71, 9.48], [-0.0, 11.7, 12.32], [1.95, 9.75, 12.32], [1.95, 9.75, 15.07], [-0.0, 11.7, 15.07], [-0.0, 11.7, 17.83], [1.95, 9.75, 17.83], [1.93, 9.76, 20.63], [0.02, 11.71, 20.58], [3.72, 7.76, 23.38], [2.03, 9.88, 23.18], [3.9, 15.6, 6.81], [1.95, 13.64, 6.94], [1.95, 13.66, 9.54], [3.89, 15.61, 9.48], [-0.0, 15.6, 12.32], [1.95, 13.65, 12.32], [1.95, 13.65, 15.07], [-0.0, 15.6, 15.07], [-0.0, 15.6, 17.83], [1.95, 13.65, 17.83], [1.99, 13.64, 20.63], [0.01, 15.62, 20.59], [0.1, 11.71, 23.45], [2.01, 13.75, 23.18], [3.9, 19.5, 6.81], [1.95, 17.54, 6.94], [1.95, 17.56, 9.54], [3.89, 0.0, 9.48], [-0.0, 19.5, 12.32], [1.95, 17.55, 12.32], [1.95, 17.55, 15.07], [-0.0, 19.5, 15.07], [-0.0, 19.5, 17.83], [1.95, 17.55, 17.83], [1.93, 17.54, 20.6], [3.89, 0.01, 20.57], [0.05, 15.61, 23.41], [1.89, 17.64, 23.16], [2.86, 15.59, 39.27], [0.91, 16.65, 38.02], [0.91, 14.46, 36.78], [2.87, 15.5, 34.14], [0.92, 16.56, 32.89], [0.92, 14.38, 31.64], [2.88, 15.42, 29.01], [0.91, 16.46, 27.74], [0.92, 14.23, 26.54], [0.91, 12.34, 39.27], [2.86, 13.4, 38.02], [2.86, 11.21, 36.78], [0.92, 12.25, 34.14], [2.87, 13.31, 32.89], [2.87, 11.13, 31.64], [0.9, 12.16, 29.08], [2.87, 13.21, 27.82], [2.84, 11.02, 26.6], [2.86, 9.09, 39.27], [0.91, 10.15, 38.02], [0.91, 7.96, 36.78], [2.87, 9.0, 34.14], [0.92, 10.06, 32.89], [0.92, 7.88, 31.64], [2.87, 8.89, 29.09], [0.9, 9.97, 27.84], [0.94, 7.8, 26.6], [0.91, 5.84, 39.27], [2.86, 6.9, 38.02], [2.86, 4.71, 36.78], [0.92, 5.75, 34.14], [2.87, 6.81, 32.89], [2.87, 4.63, 31.64], [0.91, 5.62, 29.05], [2.88, 6.72, 27.82], [2.85, 4.55, 26.54], [2.86, 2.59, 39.27], [0.91, 3.65, 38.02], [0.91, 1.46, 36.78], [2.87, 2.5, 34.14], [0.92, 3.56, 32.89], [0.92, 1.38, 31.64], [2.86, 2.38, 28.99], [0.91, 3.46, 27.76], [0.92, 1.28, 26.49], [0.91, 18.84, 39.27], [2.86, 0.4, 38.02], [2.86, 17.71, 36.78], [0.92, 18.75, 34.14], [2.87, 0.31, 32.89], [2.87, 17.63, 31.64], [0.91, 18.65, 28.97], [2.88, 0.2, 27.72], [2.88, 17.5, 26.47]], "relaxed_positions_A": [[3.9, 3.9, 6.81], [1.95, 1.94, 6.94], [1.95, 1.95, 9.54], [3.89, 3.9, 9.48], [0.0, 3.9, 12.32], [1.95, 1.95, 12.32], [1.95, 1.95, 15.07], [0.0, 3.9, 15.07], [0.0, 3.9, 17.83], [1.95, 1.95, 17.83], [1.96, 1.95, 20.61], [0.01, 3.9, 20.65], [3.86, 19.5, 23.38], [1.99, 1.96, 23.17], [3.9, 7.8, 6.81], [1.95, 5.84, 6.94], [1.95, 5.85, 9.54], [3.89, 7.81, 9.48], [0.0, 7.8, 12.32], [1.95, 5.85, 12.32], [1.95, 5.85, 15.07], [0.0, 7.8, 15.07], [0.0, 7.8, 17.83], [1.95, 5.85, 17.83], [1.95, 5.85, 20.6], [3.89, 7.81, 20.65], [0.09, 3.89, 23.37], [1.94, 5.86, 23.16], [3.9, 11.7, 6.81], [1.95, 9.74, 6.94], [1.95, 9.76, 9.54], [3.89, 11.71, 9.48], [0.0, 11.7, 12.32], [1.95, 9.75, 12.32], [1.95, 9.75, 15.07], [0.0, 11.7, 15.07], [0.0, 11.7, 17.83], [1.95, 9.75, 17.83], [1.95, 9.76, 20.6], [0.01, 11.71, 20.66], [3.81, 7.81, 23.35], [1.95, 9.77, 23.16], [3.9, 15.6, 6.81], [1.95, 13.64, 6.94], [1.95, 13.66, 9.54], [3.89, 15.61, 9.48], [0.0, 15.6, 12.32], [1.95, 13.65, 12.32], [1.95, 13.65, 15.07], [0.0, 15.6, 15.07], [0.0, 15.6, 17.83], [1.95, 13.65, 17.83], [1.96, 13.66, 20.61], [0.0, 15.61, 20.67], [0.07, 11.72, 23.38], [1.97, 13.68, 23.17], [3.9, 19.5, 6.81], [1.95, 17.54, 6.94], [1.95, 17.56, 9.54], [3.89, 0.0, 9.48], [0.0, 19.5, 12.32], [1.95, 17.55, 12.32], [1.95, 17.55, 15.07], [0.0, 19.5, 15.07], [0.0, 19.5, 17.83], [1.95, 17.55, 17.83], [1.94, 17.56, 20.61], [3.9, 0.0, 20.66], [-0.02, 15.61, 23.39], [1.92, 17.57, 23.17], [2.86, 15.58, 39.21], [0.91, 16.64, 37.95], [0.91, 14.45, 36.72], [2.87, 15.48, 34.07], [0.91, 16.55, 32.82], [0.92, 14.37, 31.57], [2.88, 15.42, 29.02], [0.92, 16.46, 27.76], [0.92, 14.23, 26.53], [0.91, 12.32, 39.21], [2.86, 13.39, 37.95], [2.86, 11.2, 36.72], [0.92, 12.23, 34.07], [2.86, 13.3, 32.82], [2.87, 11.12, 31.57], [0.9, 12.17, 29.09], [2.87, 13.21, 27.82], [2.85, 11.0, 26.59], [2.86, 9.07, 39.21], [0.91, 10.14, 37.95], [0.91, 7.95, 36.72], [2.87, 8.98, 34.07], [0.91, 10.05, 32.82], [0.92, 7.87, 31.57], [2.87, 8.9, 29.11], [0.91, 9.96, 27.87], [0.93, 7.78, 26.61], [0.91, 5.82, 39.21], [2.86, 6.89, 37.95], [2.86, 4.7, 36.72], [0.92, 5.73, 34.07], [2.86, 6.8, 32.82], [2.87, 4.61, 31.57], [0.91, 5.63, 29.08], [2.87, 6.72, 27.86], [2.85, 4.56, 26.56], [2.86, 2.57, 39.21], [0.91, 3.64, 37.95], [0.91, 1.45, 36.72], [2.87, 2.48, 34.07], [0.91, 3.55, 32.82], [0.92, 1.36, 31.57], [2.87, 2.38, 29.02], [0.91, 3.47, 27.8], [0.91, 1.3, 26.49], [0.91, 18.83, 39.21], [2.86, 0.39, 37.95], [2.86, 17.7, 36.72], [0.92, 18.73, 34.07], [2.86, 0.3, 32.82], [2.87, 17.62, 31.57], [0.9, 18.65, 28.98], [2.87, 0.21, 27.75], [2.87, 17.51, 26.46]], "largest_force_eV_per_A": 0.02}, "notes_on_the_results": {"warnings": ["PtSe₂ has few states at its Fermi level, which its faces, strain or doping can therefore move, and it's calculated without spin–orbit coupling. On this k-mesh its slab shows a gap of 0.13 eV, within which that level is unsure, and the standard errors allow half of it.", "The calculated cell of PtSe₂ differs in shape from its measured one by over 5%, so the fit and the strains may not be the real crystal's."]}, "run_times": ["structure search with the learned potential PET-MAD and D3 (124 atoms): 147 s on 16 vCPUs (AMD EPYC).", "r²SCAN+rVV10 potentials and edges of a bulk crystal in our DFT code (2 atoms): 4 s on 16 vCPUs (AMD EPYC).", "HSE06 band edges of a bulk crystal in our DFT code (2 atoms): 5 s on 16 vCPUs (AMD EPYC).", "r²SCAN+rVV10 relaxation of a slab in our DFT code, 3 runs (54 to 124 atoms): 51 to 881 s each on 16 vCPUs (AMD EPYC, Intel Xeon).", "r²SCAN+rVV10 single point of a slab in our DFT code (124 atoms): 762 s on 60 vCPUs (AMD EPYC).", "r²SCAN+rVV10 single point of a slab in our DFT code, 2 runs (54 to 70 atoms): 180 to 330 s each on 16 vCPUs (AMD EPYC)."]}